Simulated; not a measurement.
{"property": "hyperfine couplings of a paramagnetic defect, as ESR and ENDOR would see them", "host": "α-quartz SiO₂", "formula": "SiO2", "defect": "S on a site of O next to an interstitial H", "symbol": "S_O–H_i", "charge": 0, "spin_S": "1/2", "method": "Every coupling is calculated by DFT, and not measured, in the plane-wave PAW program VASP 6.6.1 (a patched build), with the tensors as in Szász, Hornos, Marsman and Gali (Phys. Rev. B 88, 075202). Each is under its method's name: the screened hybrid HSE06; DD-PBE0, an unscreened hybrid with a share of 1/ε∞ = 0.417 of exact exchange (with ε∞ from r²SCAN in our DFT code); the meta-GGA r²SCAN; or the GGA PBEsol. With less exact exchange a trapped carrier tends to spread further. The cell has 144 sites, on r²SCAN's lattice from our DFT code, with the Γ point alone, a cutoff of 400 eV and the PAW files H, O, S_GW and Si_GW. The starting structure and the spin came from an earlier search over sites, shapes and spins, in r²SCAN and HSE06 in our DFT code. HSE06 relaxed it at that spin, aiming at forces under 0.05 eV/Å. Each method was then made self-consistent at that one structure and spin, from HSE06's orbitals. The contact term includes VASP's perturbative term for the core's polarisation at O, which VASP finds with a GGA's potential in every method. It leaves out the frozen core's polarisation at S and Si. The calculation is scalar-relativistic, with no spin–orbit coupling, and so has no g shift and no orbital term. It has no vibrations either. Nuclear spins, moments and abundances are from EasySpin's table, after Stone (IAEA INDC(NDS)-0658 and 0650).", "lab_check": "For nuclei other than transition-metal guests' own, the method passed its check against 73 measured couplings of 45 centres: HSE06's median error in a coupling's size was 7%, with 65 within 30%. DD-PBE0's was 7%, r²SCAN's 10% and PBEsol's 19%. HSE06's median error in 16 measured quadrupole couplings' sizes was 8%, and 58 of 71 centres had the point group of their source's model. Signs weren't checked, and many of the measured values were read from abstracts or from others' tables. Another 8 measured centres have no finished calculation.", "known_error": "In tests in HSE06 on a few centres, the largest coupling of the atom with the most spin changed by up to 7% in a cell twice as large (5 centres, in SiC, AlN, Si₃N₄ and HfO₂), by up to 3% with a higher cutoff and finer grids (9 centres), and by under 1% when relaxed further (10). In the first two of those tests, weaker couplings changed by up to 11% and 6%. All of those were at the Γ point. For five more centres in smaller cells of InGaZnO₄, In₂O₃ and ZnO, three of them at a mean-value point, the higher cutoff and finer grids changed none by over 4%. In narrower gaps the spin reaches further, and the errors are larger: for Se⁺ in Si, in PBEsol, 512 sites on a mesh changed the nearest Si's coupling by about 20%, and a weaker one by over a factor of two. Each PAW file was tested on a few small radicals or free ions, against all-electron X2C in PySCF in the same functional, with the coupling's operator by our own code. Each isotope below has VASP's error in a for the worst test with s-like spin, and for the worst with pure p or d spin, whose a comes from polarisation alone, where there was such a test. Those errors are percentages of the all-electron HSE06 value, and a positive one lies on the side away from zero. With p or d spin, much of r²SCAN's and PBEsol's difference from HSE06 in a is this error in the core's treatment, so b and the atoms' spins compare the functionals more fairly. The field gradients weren't tested in that way. Quadrupole couplings of B, Zn, Ga, Ge and In may be somewhat off. Searching 61 defects again, with three times the random moves, found a lower state at 7 of their 183 stable charges (4%).", "definitions": "Couplings are for H = S·A·I, with the state's whole spin S, and include the sign of the isotope's magnetic moment. The isotropic part a is the contact term. The axial part b is half of the dipolar principal value of largest size, so an axial tensor has a + 2b along its axis and a − b across it. At g = 2, 28.0 MHz splits a line by 1 mT. Vzz is the electric field gradient's principal value of largest size, and η is |Vxx − Vyy|/|Vzz|. In the methods other than HSE06, b and Vzz are from the principal values whose axes lie nearest to HSE06's. An atom's spin is the net spin, in electrons, of all the space that is nearer to it than to any other atom, so a vacancy's is shared among its neighbours. The parts by angular momentum are those within its PAW sphere, which misses much of a diffuse orbital and can take in some of a neighbour's. Places are in Å from the defect's middle. They and the axes are in the Cartesian frame of the primitive cell below. A small v is a vacancy.", "notes": ["In the search this charge was never the lowest, at any Fermi level in the gap, so it would be seen only out of equilibrium, as after light or irradiation."], "structure_in_HSE06": {"in_words": "One H lies between the sites, with 1 S at 2.21 Å, 7 O at 2.40 to 2.71 Å and 3 Si at 2.53 to 2.64 Å. One S lies 0.65 Å from a 2-fold site of O, with 2 Si at 2.08 to 2.09 Å and 1 H at 2.21 Å. Those two atoms are 2.21 Å apart.", "atoms_as_element_x_y_z_spin": ["H 0.50 0.76 0.63 0.72", "S -0.50 -0.76 -0.63 0.15", "Si -2.27 0.15 -0.01 0.01", "Si 0.57 0.41 -1.99 0.00"]}, "spin_on_all_atoms_by_element": {"HSE06": {"H": 0.72, "O": 0.11, "S": 0.15, "Si": 0.02}, "DD-PBE0": {"H": 0.74, "O": 0.1, "S": 0.15, "Si": 0.01}, "r²SCAN": {"H": 0.71, "O": 0.11, "S": 0.16, "Si": 0.02}, "PBEsol": {"H": 0.68, "O": 0.13, "S": 0.17, "Si": 0.03}}, "isotopes": {"¹H": {"I": "1/2", "γ/2π_MHz/T": 42.577, "natural_abundance_percent": 99.9885, "tests_on_radicals": {"with s-like spin": {"all_electron_a_in_HSE06_MHz": 1440, "VASP's_error_percent": {"HSE06": 0, "r²SCAN": 1, "PBEsol": 0}}}}, "³³S": {"I": "3/2", "γ/2π_MHz/T": 3.272, "Q_barn": -0.0678, "natural_abundance_percent": 0.76, "tests_on_radicals": {"with s-like spin": {"all_electron_a_in_HSE06_MHz": 230, "VASP's_error_percent": {"HSE06": 1, "r²SCAN": -3, "PBEsol": 3}}, "with pure p spin": {"all_electron_a_in_HSE06_MHz": 34.3, "VASP's_error_percent": {"HSE06": -1, "r²SCAN": -18, "PBEsol": 18}}, "VASP's_error_in_b_in_HSE06_percent": 0}}, "¹⁷O": {"I": "5/2", "γ/2π_MHz/T": -5.774, "Q_barn": -0.0256, "natural_abundance_percent": 0.038, "tests_on_radicals": {"with s-like spin": {"all_electron_a_in_HSE06_MHz": -275, "VASP's_error_percent": {"HSE06": 3, "r²SCAN": 15, "PBEsol": 6}}, "with pure p spin": {"all_electron_a_in_HSE06_MHz": -58.8, "VASP's_error_percent": {"HSE06": 5, "r²SCAN": 69, "PBEsol": 19}}, "VASP's_error_in_b_in_HSE06_percent": 2}}, "²⁹Si": {"I": "1/2", "γ/2π_MHz/T": -8.465, "natural_abundance_percent": 4.6832, "tests_on_radicals": {"with s-like spin": {"all_electron_a_in_HSE06_MHz": -416, "VASP's_error_percent": {"HSE06": 1, "r²SCAN": -5, "PBEsol": 2}}, "with pure p spin": {"all_electron_a_in_HSE06_MHz": -145, "VASP's_error_percent": {"HSE06": 3, "r²SCAN": -15, "PBEsol": 8}}, "VASP's_error_in_b_in_HSE06_percent": -1}}}, "about_the_shells": "No symmetry was imposed on the runs. The approximate point group has those of the crystal's operations that keep the nearby atoms within 0.07 Å (0.2 Å in a flexible network, if its bonds match), and the main spins and their couplings within 15%, in HSE06 or on a mesh if one was run. Spins and tensors are averaged over it, since the supercell and its k-point often have less symmetry than the defect. Where they split like nuclei by more than that, the group found is too low. A shell is the nuclei of one element that lie about as far from the defect's middle and whose principal values match within about 5% of the largest, by symmetry or by chance. Its values are their mean, and its place, neighbours and axis are those of one of them. Only the defect's own atoms, those with the most spin and the most strongly coupled are given, and none that lies nearly as close to the defect's image in the next cell. The values are for one frozen structure, whose spin can be gathered on fewer atoms than ESR finds. A real centre that hops or tunnels between like distortions shows their average, and one on another of the host's sites may differ.", "approximate_point_group": "C1", "shells": [{"nucleus": "¹H", "count": 1, "role": "the defect's own and the one with the most spin in HSE06", "place_Å": "0.50 0.76 0.63", "neighbours": "1 S at 2.21 Å, 3 O at 2.40 to 2.48 Å and 1 Si at 2.53 Å", "spin_on_each_atom": {"HSE06": 0.722, "DD-PBE0": 0.738, "r²SCAN": 0.709, "PBEsol": 0.675}, "spin_in_its_sphere_in_HSE06": {"s": 0.34, "p": 0.001}, "isotropic_a_MHz": {"HSE06": 1277, "DD-PBE0": 1305, "r²SCAN": 1294, "PBEsol": 1149}, "axial_b_MHz": {"HSE06": -3.69, "DD-PBE0": -3.83, "r²SCAN": -3.77, "PBEsol": -3.15}, "principal_values_in_HSE06_MHz": [1284, 1277, 1270]}, {"nucleus": "³³S", "count": 1, "role": "the defect's own", "place_Å": "-0.50 -0.76 -0.63", "from_the_nearest_atom_with_the_most_spin_Å": 2.21, "neighbours": "2 Si at 2.08 to 2.09 Å and 1 H at 2.21 Å", "spin_on_each_atom": {"HSE06": 0.153, "DD-PBE0": 0.146, "r²SCAN": 0.162, "PBEsol": 0.167}, "spin_in_its_sphere_in_HSE06": {"s": 0.007, "p": 0.093, "d": 0.004}, "isotropic_a_MHz": {"HSE06": 26.4, "DD-PBE0": 30.2, "r²SCAN": 32.1, "PBEsol": 22.0}, "axial_b_MHz": {"HSE06": 16.2, "DD-PBE0": 15.6, "r²SCAN": 16.9, "PBEsol": 17.3}, "principal_values_in_HSE06_MHz": [58.8, 10.4, 10.1], "axis_of_b_in_HSE06": "0.51 0.54 0.67", "quadrupole_coupling_eQVzz/h_MHz": {"HSE06": -16.7, "DD-PBE0": -17.2, "r²SCAN": -15.7, "PBEsol": -15.2}, "η_in_HSE06": 0.99}, {"nucleus": "¹⁷O", "count": 1, "place_Å": "-0.19 3.06 0.63", "from_the_nearest_atom_with_the_most_spin_Å": 2.4, "neighbours": "2 Si at 1.60 to 1.61 Å", "spin_on_each_atom": {"HSE06": 0.022, "DD-PBE0": 0.021, "r²SCAN": 0.023, "PBEsol": 0.025}, "spin_in_its_sphere_in_HSE06": {"s": 0.003, "p": 0.015}, "isotropic_a_MHz": {"HSE06": -27.2, "DD-PBE0": -27.0, "r²SCAN": -30.0, "PBEsol": -29.3}, "core's_part_of_a_in_HSE06_MHz": 2.27, "axial_b_MHz": {"HSE06": -3.66, "DD-PBE0": -3.6, "r²SCAN": -3.95, "PBEsol": -3.8}, "principal_values_in_HSE06_MHz": [-34.5, -23.6, -23.5], "axis_of_b_in_HSE06": "-0.40 0.91 0.11", "quadrupole_coupling_eQVzz/h_MHz": {"HSE06": -5.61, "DD-PBE0": -5.71, "r²SCAN": -5.37, "PBEsol": -5.31}, "η_in_HSE06": 0.12}, {"nucleus": "¹⁷O", "count": 1, "place_Å": "2.96 1.25 1.10", "from_the_nearest_atom_with_the_most_spin_Å": 2.55, "neighbours": "2 Si at 1.61 Å", "spin_on_each_atom": {"HSE06": 0.015, "DD-PBE0": 0.015, "r²SCAN": 0.016, "PBEsol": 0.018}, "spin_in_its_sphere_in_HSE06": {"s": 0.002, "p": 0.01}, "isotropic_a_MHz": {"HSE06": -17.3, "DD-PBE0": -17.0, "r²SCAN": -19.6, "PBEsol": -19.0}, "core's_part_of_a_in_HSE06_MHz": 1.44, "axial_b_MHz": {"HSE06": -2.43, "DD-PBE0": -2.41, "r²SCAN": -2.65, "PBEsol": -2.51}, "principal_values_in_HSE06_MHz": [-22.2, -14.9, -14.8], "axis_of_b_in_HSE06": "1.00 0.07 0.02", "quadrupole_coupling_eQVzz/h_MHz": {"HSE06": -5.47, "DD-PBE0": -5.56, "r²SCAN": -5.22, "PBEsol": -5.18}, "η_in_HSE06": 0.17}, {"nucleus": "²⁹Si", "count": 1, "place_Å": "0.57 0.41 -1.99", "from_the_nearest_atom_with_the_most_spin_Å": 2.64, "neighbours": "3 O at 1.60 to 1.61 Å and 1 S at 2.09 Å", "spin_on_each_atom": {"HSE06": 0.002, "DD-PBE0": 0.001, "r²SCAN": 0.002, "PBEsol": 0.004}, "spin_in_its_sphere_in_HSE06": {"s": 0.001, "p": 0.001}, "isotropic_a_MHz": {"HSE06": -11.5, "DD-PBE0": -11.5, "r²SCAN": -12.0, "PBEsol": -11.0}, "axial_b_MHz": {"HSE06": -1.44, "DD-PBE0": -1.42, "r²SCAN": -1.52, "PBEsol": -1.46}, "principal_values_in_HSE06_MHz": [-14.3, -10.1, -9.97], "axis_of_b_in_HSE06": "-0.11 -0.31 0.94"}, {"nucleus": "¹⁷O", "count": 1, "place_Å": "-0.16 1.71 2.92", "from_the_nearest_atom_with_the_most_spin_Å": 2.57, "neighbours": "2 Si at 1.61 Å", "spin_on_each_atom": {"HSE06": 0.018, "DD-PBE0": 0.017, "r²SCAN": 0.018, "PBEsol": 0.021}, "spin_in_its_sphere_in_HSE06": {"s": 0.001, "p": 0.013}, "isotropic_a_MHz": {"HSE06": -7.38, "DD-PBE0": -7.61, "r²SCAN": -8.38, "PBEsol": -7.99}, "core's_part_of_a_in_HSE06_MHz": 2.33, "axial_b_MHz": {"HSE06": -3.28, "DD-PBE0": -3.21, "r²SCAN": -3.54, "PBEsol": -3.42}, "principal_values_in_HSE06_MHz": [-13.9, -4.13, -4.08], "axis_of_b_in_HSE06": "-0.33 0.33 0.88", "quadrupole_coupling_eQVzz/h_MHz": {"HSE06": -5.57, "DD-PBE0": -5.65, "r²SCAN": -5.31, "PBEsol": -5.29}, "η_in_HSE06": 0.22}, {"nucleus": "²⁹Si", "count": 1, "place_Å": "-2.27 0.15 -0.01", "from_the_nearest_atom_with_the_most_spin_Å": 2.91, "neighbours": "3 O at 1.60 to 1.61 Å and 1 S at 2.08 Å", "spin_on_each_atom": {"HSE06": 0.008, "DD-PBE0": 0.007, "r²SCAN": 0.009, "PBEsol": 0.011}, "spin_in_its_sphere_in_HSE06": {"s": 0.001, "p": 0.002, "d": 0.001}, "isotropic_a_MHz": {"HSE06": -7.87, "DD-PBE0": -7.34, "r²SCAN": -7.72, "PBEsol": -8.88}, "axial_b_MHz": {"HSE06": -1.75, "DD-PBE0": -1.72, "r²SCAN": -1.87, "PBEsol": -1.82}, "principal_values_in_HSE06_MHz": [-11.4, -6.37, -5.86], "axis_of_b_in_HSE06": "0.96 0.07 0.27"}, {"nucleus": "¹⁷O", "count": 1, "place_Å": "0.49 -0.83 2.50", "from_the_nearest_atom_with_the_most_spin_Å": 2.45, "neighbours": "2 Si at 1.61 Å", "spin_on_each_atom": {"HSE06": 0.012, "DD-PBE0": 0.012, "r²SCAN": 0.012, "PBEsol": 0.013}, "spin_in_its_sphere_in_HSE06": {"s": 0.001, "p": 0.009}, "isotropic_a_MHz": {"HSE06": -5.2, "DD-PBE0": -5.58, "r²SCAN": -5.98, "PBEsol": -4.81}, "core's_part_of_a_in_HSE06_MHz": 1.54, "axial_b_MHz": {"HSE06": -2.34, "DD-PBE0": -2.34, "r²SCAN": -2.49, "PBEsol": -2.32}, "principal_values_in_HSE06_MHz": [-9.88, -2.91, -2.81], "axis_of_b_in_HSE06": "0.10 0.71 -0.69", "quadrupole_coupling_eQVzz/h_MHz": {"HSE06": -5.62, "DD-PBE0": -5.71, "r²SCAN": -5.38, "PBEsol": -5.32}, "η_in_HSE06": 0.19}], "agreement_between_methods": {"about": "Each is against HSE06. The overlap is 1 − Σ|s − s′|/Σ(|s| + |s′|) over all atoms, and is 1 where their spins are the same. The counts and the mean are over the shells above that have a principal value of 5 MHz or more in HSE06, and the mean is of the changes' sizes, in the principal value whose axis lies nearest to that of HSE06's largest.", "DD-PBE0": {"overlap_of_the_atoms'_spins": 0.98, "shells_with_the_same_sign_of_a": "8 of 8", "same_strongest_shell": true, "mean_change_in_the_largest_principal_value_percent": 2}, "r²SCAN": {"overlap_of_the_atoms'_spins": 0.98, "shells_with_the_same_sign_of_a": "8 of 8", "same_strongest_shell": true, "mean_change_in_the_largest_principal_value_percent": 8}, "PBEsol": {"overlap_of_the_atoms'_spins": 0.95, "shells_with_the_same_sign_of_a": "8 of 8", "same_strongest_shell": true, "mean_change_in_the_largest_principal_value_percent": 7}}, "host_crystal": {"space_group": "P3_221", "primitive_cell_Å": ["4.9192 0.0000 0.0000", "-2.4596 4.2602 0.0000", "0.0000 0.0000 5.4160"], "supercell_matrix": [[-2, 1, 0], [-2, -3, 0], [2, 1, 2]], "nearest_image_Å": 13}, "run_times": ["a rough start in PBEsol or PBEsol+U, an HSE06 relaxation, and the couplings in HSE06 and then in the three other methods, in VASP (145 atoms): 6,807 s on 16 vCPUs (AMD EPYC)."]}